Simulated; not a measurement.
{"material": "amorphous Sr₀.₇Al₀.₃O₀.₉₉N₀.₁₁ on Ge", "family": "amorphous insulators on silicon, germanium and other cubic channels", "design": {"channel": "Ge", "host": "Sr", "guest": "Al", "share": 0.3, "nitrogen": 0.1}, "what": "one cell of amorphous Sr₀.₇Al₀.₃O₀.₉₉N₀.₁₁", "formula": "Al16Sr37N6O52", "method": "Quenched from the melt with the learned potential PET-MAD, which also gave the vibrations, and relaxed with its cell in r²SCAN (our DFT code). The gap with vibrations is from one snapshot, so its difference from the gap at rest is noisy. A gap is at Γ. It passes over one filled level for every 20 anions, and up to as many empty ones that are spread over fewer than ten atoms. Our DFT code is version 0.2.0, and VASP is version 6.6.1, in our patched build r10. PET-MAD gives forces in two ways, as the gradient of its energy and by a quicker direct prediction, which needn't agree with it. This cell was quenched with the gradient, and the glasses in the method's own check against measurements with the direct forces. The optical permittivity is from r²SCAN in VASP.", "check_against_measurements": {"summary": "This method failed its check, against internal photoemission from one group on 12 channels and photoemission from seven groups on silicon. Between channels, a change in the insulator's conduction edge over the channel's valence edge was 0.68 eV off (root mean square), where 0.5 was allowed and predicting no change gives 0.70. A change of insulator was 0.69 eV off for electrons, against 0.64, and 0.87 for holes, against 0.92. Without silica, both were about twice as far off as predicting no change. Against internal photoemission, the conduction edges of insulators other than silica lay 0.5 eV too low on silicon, on average, and 0.5 eV too high on germanium. Barriers for holes were 0.7 eV too high on average, and Al₂O₃'s and HfO₂'s on silicon 0.9 to 2.3 eV too high. Nine of the alloy channels weren't compared, SiGe among them. The channel's gap, which the barrier for electrons subtracts, is unchecked, as are the density, the permittivity and the bonds.", "properties": {}}, "caveats": ["By our own rule, a cell is partly crystallised if its cations' strongest Bragg peak is over half a perfect crystal's. Glassy ones have 0.15 to 0.4 of it, and some lie between.", "The hybrid's gaps of these glasses can miss those of real films by about 2 eV either way. Silica's is 9.9 eV against a measured 8.9 (Afanas'ev and Stesmans, 2000)."], "quench_ps": 13.8, "partly_crystallised": false, "density_g_cm3": 4.054, "optical_permittivity_zz": 3.307, "gap_ev": {"r2scan": 1.647, "hse06": 2.386, "dielectric_dependent_pbe0": 3.47, "dielectric_dependent_pbe0_with_vibrations": 3.269}, "cations": {"Al": {"anions_around": 4.0, "median_bond_angstrom": 1.787}, "Sr": {"anions_around": 5.541, "median_bond_angstrom": 2.552}}, "largest_force_left_ev_angstrom": 0.057, "structure_from_learned_potential": {"lattice_angstrom": [[12.363, 0.0, 0.0], [0.0, 12.363, 0.0], [0.0, 0.0, 12.363]], "sites_fractional": [["Sr", 0.5067, 0.3934, 0.6404], ["O", 0.9133, 0.5233, 0.5964], ["Sr", 0.8499, 0.5968, 0.1732], ["Sr", 0.7403, 0.5334, 0.4634], ["Al", 0.878, 0.3258, 0.3474], ["Sr", 0.1467, 0.1553, 0.6438], ["Sr", 0.3356, 0.6776, 0.0557], ["Sr", 0.2728, 0.3645, 0.8125], ["Al", 0.5328, 0.1132, 0.2593], ["O", 0.4333, 0.9129, 0.4789], ["Al", 0.3959, 0.901, 0.6189], ["O", 0.178, 0.8609, 0.0841], ["Sr", 0.2979, 0.6088, 0.5414], ["Al", 0.5781, 0.2857, 0.8584], ["Al", 0.9801, 0.6501, 0.5601], ["Al", 0.3332, 0.6877, 0.796], ["O", 0.6669, 0.3422, 0.9601], ["Sr", 0.6771, 0.2113, 0.4595], ["Sr", 0.6296, 0.9339, 0.4778], ["O", 0.4401, 0.6719, 0.8913], ["O", 0.2038, 0.9992, 0.8803], ["O", 0.6127, 0.9056, 0.0467], ["N", 0.4938, 0.2029, 0.3659], ["Sr", 0.1223, 0.4267, 0.1006], ["O", 0.9045, 0.8019, 0.1169], ["O", 0.5486, 0.1487, 0.8824], ["Al", 0.2478, 0.8897, 0.9621], ["O", 0.8474, 0.202, 0.9431], ["O", 0.4441, 0.016, 0.1968], ["O", 0.7493, 0.0576, 0.5618], ["O", 0.3858, 0.9111, 0.9954], ["O", 0.6443, 0.2766, 0.73], ["N", 0.3722, 0.7666, 0.6759], ["Sr", 0.8532, 0.8854, 0.666], ["Sr", 0.1478, 0.8682, 0.7074], ["Sr", 0.5588, 0.6255, 0.2391], ["O", 0.079, 0.1041, 0.034], ["Sr", 0.0159, 0.9576, 0.159], ["O", 0.2975, 0.4946, 0.081], ["O", 0.8052, 0.2182, 0.2902], ["Al", 0.2774, 0.3344, 0.5526], ["O", 0.8868, 0.4014, 0.0458], ["Sr", 0.7969, 0.3703, 0.661], ["N", 0.4923, 0.4306, 0.2504], ["Sr", 0.5965, 0.5504, 0.9144], ["Sr", 0.9565, 0.0788, 0.8455], ["Sr", 0.7806, 0.8034, 0.9569], ["O", 0.6657, 0.5703, 0.0964], ["Sr", 0.5221, 0.8495, 0.8599], ["O", 0.6641, 0.5271, 0.6607], ["Al", 0.1357, 0.2322, 0.3226], ["O", 0.2846, 0.9929, 0.6343], ["O", 0.0146, 0.3123, 0.3054], ["Al", 0.9307, 0.4952, 0.9423], ["O", 0.8722, 0.2968, 0.4868], ["O", 0.2853, 0.675, 0.3452], ["Sr", 0.3514, 0.8476, 0.3198], ["O", 0.6238, 0.1728, 0.158], ["Sr", 0.745, 0.87, 0.2117], ["O", 0.7216, 0.7057, 0.3258], ["O", 0.0692, 0.5008, 0.9253], ["O", 0.7912, 0.9692, 0.8419], ["O", 0.2216, 0.2862, 0.2213], ["Al", 0.8065, 0.3344, 0.9404], ["O", 0.6705, 0.7269, 0.8183], ["O", 0.8546, 0.4264, 0.8393], ["O", 0.8184, 0.445, 0.3046], ["Sr", 0.0555, 0.7032, 0.0149], ["O", 0.8295, 0.0485, 0.1473], ["Sr", 0.2611, 0.1071, 0.1509], ["Sr", 0.3039, 0.4792, 0.2866], ["Sr", 0.6615, 0.0798, 0.7291], ["Sr", 0.3804, 0.0997, 0.7919], ["O", 0.2813, 0.5644, 0.7493], ["O", 0.003, 0.017, 0.6499], ["Al", 0.8067, 0.7684, 0.4243], ["Sr", 0.0938, 0.5439, 0.7364], ["O", 0.8814, 0.6265, 0.9491], ["Al", 0.7364, 0.1153, 0.2271], ["O", 0.1861, 0.247, 0.458], ["Al", 0.487, 0.3591, 0.3835], ["O", 0.1043, 0.0955, 0.2893], ["O", 0.2883, 0.2013, 0.9765], ["O", 0.6519, 0.0348, 0.3088], ["Al", 0.4812, 0.9077, 0.1039], ["Sr", 0.9205, 0.0644, 0.4695], ["O", 0.5112, 0.9609, 0.6886], ["Sr", 0.362, 0.1174, 0.4887], ["O", 0.0562, 0.5898, 0.1737], ["N", 0.3445, 0.2424, 0.6506], ["Sr", 0.5802, 0.6981, 0.6524], ["O", 0.4716, 0.3795, 0.864], ["O", 0.7283, 0.7705, 0.5454], ["Sr", 0.0446, 0.4152, 0.4904], ["O", 0.9184, 0.684, 0.4351], ["Sr", 0.0913, 0.6876, 0.3295], ["O", 0.4613, 0.7864, 0.1763], ["Sr", 0.4093, 0.3445, 0.0698], ["O", 0.1659, 0.3869, 0.6318], ["Sr", 0.9472, 0.2146, 0.1206], ["Sr", 0.6928, 0.0823, 0.9907], ["Al", 0.1721, 0.1346, 0.93], ["O", 0.1069, 0.6029, 0.5092], ["O", 0.6066, 0.3862, 0.4679], ["O", 0.8421, 0.9004, 0.3877], ["Sr", 0.821, 0.6194, 0.7514], ["O", 0.2337, 0.7663, 0.8831], ["N", 0.9865, 0.732, 0.6827], ["N", 0.3689, 0.4189, 0.4727], ["O", 0.1161, 0.2053, 0.8235], ["Sr", 0.6715, 0.3793, 0.173]]}, "structure_after_r2scan": {"lattice_angstrom": [[12.373, -0.054, 0.094], [-0.054, 12.32, -0.068], [0.094, -0.068, 12.335]], "sites_fractional": [["Sr", 0.5066, 0.3942, 0.6419], ["O", 0.9127, 0.5243, 0.5945], ["Sr", 0.8501, 0.5993, 0.1725], ["Sr", 0.7431, 0.5365, 0.4635], ["Al", 0.8798, 0.3263, 0.346], ["Sr", 0.1475, 0.1566, 0.6431], ["Sr", 0.3334, 0.6752, 0.0583], ["Sr", 0.2717, 0.3668, 0.8161], ["Al", 0.5321, 0.114, 0.2613], ["O", 0.4328, 0.9094, 0.4783], ["Al", 0.3966, 0.9005, 0.6191], ["O", 0.1782, 0.8639, 0.0903], ["Sr", 0.2978, 0.6115, 0.5411], ["Al", 0.577, 0.2852, 0.8582], ["Al", 0.9814, 0.6512, 0.5601], ["Al", 0.3324, 0.6872, 0.7983], ["O", 0.6647, 0.3436, 0.9593], ["Sr", 0.6756, 0.2116, 0.4597], ["Sr", 0.6287, 0.9342, 0.4795], ["O", 0.439, 0.672, 0.8921], ["O", 0.2021, 0.9949, 0.883], ["O", 0.6121, 0.905, 0.0462], ["N", 0.4935, 0.2054, 0.3685], ["Sr", 0.1224, 0.4259, 0.1009], ["O", 0.9023, 0.8018, 0.1158], ["O", 0.5473, 0.1481, 0.883], ["Al", 0.2474, 0.8883, 0.9657], ["O", 0.8432, 0.2018, 0.94], ["O", 0.4436, 0.0157, 0.1991], ["O", 0.7496, 0.0599, 0.561], ["O", 0.385, 0.9116, 0.9975], ["O", 0.644, 0.2763, 0.7295], ["N", 0.3714, 0.7673, 0.6788], ["Sr", 0.8558, 0.8859, 0.6615], ["Sr", 0.1499, 0.8683, 0.7123], ["Sr", 0.5583, 0.6269, 0.2395], ["O", 0.0755, 0.103, 0.0352], ["Sr", 0.0128, 0.9578, 0.1642], ["O", 0.299, 0.49, 0.0814], ["O", 0.8045, 0.2207, 0.2873], ["Al", 0.2788, 0.337, 0.5529], ["O", 0.8837, 0.4017, 0.0441], ["Sr", 0.7957, 0.3708, 0.6587], ["N", 0.4948, 0.4313, 0.2509], ["Sr", 0.5937, 0.5501, 0.9156], ["Sr", 0.9546, 0.079, 0.8446], ["Sr", 0.7801, 0.803, 0.9564], ["O", 0.6674, 0.573, 0.0959], ["Sr", 0.5218, 0.85, 0.8604], ["O", 0.665, 0.5275, 0.6628], ["Al", 0.1376, 0.2309, 0.3212], ["O", 0.2856, 0.9925, 0.6351], ["O", 0.0169, 0.3109, 0.3028], ["Al", 0.9321, 0.4937, 0.941], ["O", 0.8742, 0.2945, 0.4852], ["O", 0.2858, 0.6725, 0.3428], ["Sr", 0.3487, 0.8489, 0.319], ["O", 0.6232, 0.1729, 0.1586], ["Sr", 0.7421, 0.8705, 0.2107], ["O", 0.7244, 0.7054, 0.3242], ["O", 0.0711, 0.498, 0.9253], ["O", 0.7904, 0.9664, 0.8395], ["O", 0.2245, 0.2823, 0.2188], ["Al", 0.8041, 0.335, 0.9382], ["O", 0.6697, 0.7253, 0.82], ["O", 0.8565, 0.4249, 0.837], ["O", 0.8225, 0.4467, 0.3056], ["Sr", 0.055, 0.7051, 0.0135], ["O", 0.8272, 0.0486, 0.1444], ["Sr", 0.2605, 0.1002, 0.1486], ["Sr", 0.3054, 0.4742, 0.2879], ["Sr", 0.6635, 0.0792, 0.7298], ["Sr", 0.3794, 0.1027, 0.7913], ["O", 0.2815, 0.5633, 0.7505], ["O", 0.0014, 0.0212, 0.6485], ["Al", 0.8085, 0.7706, 0.4221], ["Sr", 0.094, 0.5452, 0.7362], ["O", 0.8845, 0.6259, 0.9467], ["Al", 0.7351, 0.1164, 0.2261], ["O", 0.1871, 0.2504, 0.4562], ["Al", 0.4896, 0.3615, 0.3847], ["O", 0.1076, 0.0916, 0.2943], ["O", 0.2876, 0.1976, 0.9755], ["O", 0.6507, 0.0365, 0.3101], ["Al", 0.4806, 0.9077, 0.1046], ["Sr", 0.9208, 0.0702, 0.4681], ["O", 0.5134, 0.9601, 0.686], ["Sr", 0.3594, 0.1162, 0.486], ["O", 0.0574, 0.5923, 0.1697], ["N", 0.3441, 0.2435, 0.6486], ["Sr", 0.5805, 0.6975, 0.654], ["O", 0.4701, 0.3774, 0.8645], ["O", 0.7278, 0.7718, 0.5436], ["Sr", 0.046, 0.4132, 0.4915], ["O", 0.9203, 0.688, 0.4364], ["Sr", 0.093, 0.6861, 0.329], ["O", 0.4599, 0.7856, 0.1751], ["Sr", 0.4095, 0.3383, 0.0712], ["O", 0.1658, 0.3872, 0.6331], ["Sr", 0.9431, 0.2156, 0.1164], ["Sr", 0.6903, 0.0815, 0.9904], ["Al", 0.1703, 0.1317, 0.931], ["O", 0.1074, 0.6019, 0.5087], ["O", 0.6093, 0.3881, 0.468], ["O", 0.843, 0.9029, 0.3841], ["Sr", 0.8216, 0.6192, 0.7526], ["O", 0.2323, 0.7637, 0.8879], ["N", 0.9879, 0.7336, 0.6837], ["N", 0.3718, 0.4237, 0.4747], ["O", 0.1165, 0.2015, 0.8247], ["Sr", 0.6734, 0.3806, 0.1741]]}, "run_times": ["r²SCAN and HSE06 on the channel's crystal in our DFT code (8 atoms): 44 s on 16 vCPUs (Intel Xeon).", "melt and quench of the insulator on the channel with PET-MAD, 10 runs (237 atoms): 472 to 1,606 s each on 16 vCPUs (AMD EPYC, Intel Xeon).", "r²SCAN relaxation of the stack in our DFT code, 10 runs (237 atoms): 484 to 1,150 s each on 16 vCPUs (AMD EPYC, Intel Xeon).", "melt, quench and vibrations of the glass with PET-MAD, on its energy's gradient, 6 runs (111 atoms): 2,372 to 3,263 s each on 4 vCPUs (AMD EPYC, Intel Xeon).", "r²SCAN relaxation of the glass in our DFT code, 6 runs (111 atoms): 110 to 718 s each on 16 vCPUs (AMD EPYC, Intel Xeon).", "levels of the glass in our DFT code, once with HSE06 and twice with dielectric-dependent PBE0, 6 runs (111 atoms): 264 to 877 s each on 16 vCPUs (AMD EPYC, Intel Xeon)."]}